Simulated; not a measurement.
{"formula": "URu2Rh", "space_group": "P4/mmm", "property": "relaxed structure and formation energy", "method": {"name": "r²SCAN", "program": "dft", "known_error": "On compounds of Pa to Cm in our tests, with or without rVV10, it missed over 50 measured formation enthalpies by 0.07 to 0.08 eV per atom and 147 volumes by 2.2% on average. Its competing phases and elements may have used any of our builds. Put on one zero, their energies agreed within 0.13 meV per atom in nine of ten, but about one magnetic run in fifty ended in another state."}, "notes": ["A learned potential took the relaxation's first steps, and DFT finished it. No distortion of lower symmetry was looked for, except any that an order of spins or orbitals brings, so the crystal may be unstable against one.", "The values with spin–orbit coupling rest on a further run, with no atom moved. All the others leave it out. With Pa to Cm we haven't tested the coupling's effect on the formation energy against measurement, and it can differ much between functionals and between programs.", "The hull is built from a list of measured and predicted phases of these elements, in the same method. Most of those were relaxed by a learned potential and then loosely by DFT, which in a few left the potential's cell as it was.", "In our tests the cohesive energies of 22 transition metals missed by 0.4 eV per atom on average, and a compound carries its elements' errors in proportion.", "In our tests the cohesive energies of Th to Cm missed by up to 1 eV per atom.", "The states at the Fermi level are averaged over about 0.1 eV.", "Our list of phases has no other structure of this formula, so none was compared.", "The relaxed crystal is itself among the listed phases, one from the Materials Project.", "Uranium has no stable isotope, so this crystal is radioactive.", "DFT can miss strong correlation in the 5f bands of uranium, so the real states at the Fermi level may be quite different."], "structure": {"cell": {"a": 4.008, "c": 3.898}, "sites": [["U", "1a", 0, 0, 0], ["Ru", "2e", 0, 0.5, 0.5], ["Rh", "1c", 0.5, 0.5, 0]], "relaxed_in": "r²SCAN", "before_relaxation": {"source": "a calculated one from the Materials Project", "space_group": "P4/mmm", "cell": {"a": 4.01, "c": 3.907}, "sites": [["U", "1a", 0, 0, 0], ["Ru", "2e", 0, 0.5, 0.5], ["Rh", "1c", 0.5, 0.5, 0]]}}, "values": {"formation_energy_eV_per_atom": -0.468, "energy_above_hull_meV_per_atom": 0, "cohesive_energy_eV_per_atom": 6.34, "band_gap_eV": 0.0, "states_at_fermi_level_per_eV_per_atom": 0.69, "unenhanced_sommerfeld_coefficient_mJ_per_K2_per_mol_of_atoms": 1.64, "density_g_per_cm3": 14.4, "volume_Å3_per_atom": 15.65, "magnetic_order": "none", "formation_energy_with_spin_orbit_eV_per_atom": -0.525, "band_gap_with_spin_orbit_eV": 0.0, "states_at_fermi_level_with_spin_orbit_per_eV_per_atom": 0.75, "dimensions_of_bonding": 3, "is_polar": false, "nearest_neighbours_Å": {"Ru–Rh": 2.8, "U–Ru": 2.8}, "neighbours": {"U": "8 Ru at 2.80 Å and 4 Rh at 2.83 Å [cuboctahedron]", "Ru": "4 U at 2.80 Å, 4 Rh at 2.80 Å and 4 Ru at 2.83 Å [cuboctahedron]", "Rh": "8 Ru at 2.80 Å and 4 U at 2.83 Å [cuboctahedron]"}, "shortest_distances_of_other_pairs_Å": {"U–U": 3.9, "Rh–Rh": 3.9}, "lowest_mixture_of_other_formulas": [{"formula": "U2Ru3Rh3", "space_group": "Pmmm", "share_of_atoms": 0.5, "formation_energy_eV_per_atom": -0.53, "structure_is_from": "Alexandria"}, {"formula": "U2Ru5Rh", "space_group": "Pbam", "share_of_atoms": 0.5, "formation_energy_eV_per_atom": -0.4, "structure_is_from": "Alexandria"}], "energy_above_that_mixture_meV_per_atom": -3}, "notes_on_the_results": {"notes": ["The formation energy is relative to α-U, hcp Ru and fcc Rh.", "No lower state came from starting with parallel or opposed spins."]}, "run_times": {"relaxation_and_ground_state": ["r²SCAN single point, 13 runs: from 3 s (4 atoms, 490 k-points, light settings) to 10 s (8 atoms, 320 k-points, spin-polarised, light settings) on 4 vCPUs, summing to 73 s.", "r²SCAN relaxation (4 atoms, 588 k-points, 5 steps): 35 s on 4 vCPUs (Intel Xeon).", "r²SCAN relaxation (4 atoms, 3,380 k-points, 6 steps): 2.3 min on 16 vCPUs (Intel Xeon).", "r²SCAN single point with band energies (4 atoms, 686 k-points, bands at 307 k-points): 7 s on 4 vCPUs (AMD EPYC).", "r²SCAN single point with density of states (4 atoms, 2,304 k-points): 10 s on 4 vCPUs (AMD EPYC).", "r²SCAN+SOC single point with density of states (4 atoms, 2,304 k-points): 14 s on 16 vCPUs (Intel Xeon).", "Together these used 49 vCPU-minutes."]}}